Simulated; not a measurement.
{"formula": "SrPd2Bi2", "space_group": "P4/nmm", "property": "plasma frequency and Fermi velocity", "method": {"name": "r²SCAN+rVV10", "program": "The DFT code and BoltzTraP2 26.3.1", "known_error": "In our tests on 28 metals, its plasma frequencies missed the measured ones by 13% in the median and were mostly too high, most of all in the magnets Fe and FeSn, at 1.7 and 2.6 times the measured."}, "notes": ["BoltzTraP2 interpolated the bands from 1350 irreducible k-points. The sums over the Fermi surface are at 300 K, without spin–orbit coupling. The plasma frequency is Drude's, unscreened. All electrons are taken to have one mean free path λ, which isn't calculated. Correlations that make electrons heavier are left out.", "The remaining notes are on the crystal's structure and ground state.", "A real form can lie above another if it is made at high pressure or temperature. DFT can also misrank two forms, as r²SCAN puts rutile above anatase, and hcp Co above bcc."], "caution": "The crystal's structure or ground state is in some doubt; see the notes after the results.", "structure": {"origin_choice": 2, "cell": {"a": 4.817, "c": 10.844}, "sites": [["Sr", "2c", 0.25, 0.25, 0.2371], ["Pd", "2a", 0.75, 0.25, 0], ["Pd", "2c", 0.25, 0.25, 0.6288], ["Bi", "2b", 0.75, 0.25, 0.5], ["Bi", "2c", 0.25, 0.25, 0.8762]], "relaxed_in": "r²SCAN+rVV10", "starting_structure": "a calculated one from the Materials Project"}, "values": {"plasma_frequency_eV": 3.98, "rms_fermi_velocity_1e5_m_per_s": 5.67, "resistivity_times_mean_free_path_1e-16_ohm_m2": 19.4, "lowest_plasma_frequency_eV": 2.28, "highest_plasma_frequency_eV": 4.6, "resistivity_times_mean_free_path_along_best_axis_1e-16_ohm_m2": 14.9, "resistivity_times_mean_free_path_along_worst_axis_1e-16_ohm_m2": 49.4}, "ground_state": {"method": "r²SCAN+rVV10", "program": "dft", "energy_above_hull_meV_per_atom": 6, "magnetic_order": "none"}, "notes_on_the_results": {"notes": ["The plasma frequency is 4.60 eV in the ab plane and 2.28 along c, with a root mean square of 3.98. On their own k-mesh, these sums have 0.47 states per eV and atom at the Fermi level.", "The resistivity times λ is 14.9 × 10⁻¹⁶ Ω m² in the ab plane and 49.4 along c, with a harmonic mean of 19.4.", "The remaining notes are on the crystal's structure and ground state.", "The crystal lies 6 meV per atom above another structure of this formula, one from the Materials Project in space group P2_1/m."]}, "run_times": {"this_property": ["r²SCAN+rVV10 single point with band energies, 10 runs (10 atoms, 192 k-points): from 8 s (bands at 40 k-points) to 32 s (bands at 675 k-points) on 16 vCPUs (AMD EPYC), summing to 3.5 min.", "BoltzTraP2, band interpolation and Boltzmann transport, 5 runs (10 atoms): from 4 s (5 bands, 40 irreducible k-points) to 16 s (6 bands, 1,350 irreducible k-points) on 4 vCPUs (AMD EPYC), summing to 35 s.", "Together these used 59 vCPU-minutes."]}}